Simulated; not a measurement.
{"step": "CH2CHCHC* → CHCHCHC* + H*", "face": "NiAl(110)", "about": "Part of a network of reactions for the thermal atomic layer deposition of NiAl on itself. The slab was cut from the crystal at rev-vdW-DF2's lattice (a = 2.881 Å), and is 6.2 Å thick, with its lowest 50% of atoms held and Al and Ni outermost. In rev-vdW-DF2 it had the lowest surface energy of 8 endings of 5 low-index faces that aren't polar, each in its smallest cell, at chemical potentials midway between those of the film's equilibria with its two neighbouring solids. In rev-vdW-DF2's tests of this slab with Cl, CO and an adatom, a finer k-mesh than the energies' moved an energy of adsorption by up to 0.02 eV (1.2%), a wider cell (where the site was the same) by 0.01 eV (1.1%), and more held layers by 0.04 eV (2.9%), where the percentages are of those energies' mean size.", "method": "Plane-wave PAW DFT in our DFT code. rev-vdW-DF2 made the structures and vibrations, from starts that learned potentials proposed, and r²SCAN+rVV10, optB88-vdW and RPBE are single points on those structures. optB88-vdW is close kin to rev-vdW-DF2, so their agreement shows little, and RPBE has no dispersion, so it binds large fragments too weakly. A star marks what is adsorbed. Each fragment is alone in its cell on a clean face, where a film that grows is crowded and rough. Energies are electronic, with no zero-point energy unless they say so. The slab is Al32Ni32, with its lowest 32 atoms held, in a cell of 0.94 nm² by 22.5 Å, with a dipole correction. Its k-mesh is 2×2 shifted for structures and 3×3 for energies, which are extrapolated from a Gaussian smearing of 0.2 eV. Each energy had a search for lower electronic states. rev-vdW-DF2's also tested for a magnet, and the other methods have spin only where it found one. Wavenumbers are with the slab held still, so by the reduced mass the stretch of a bond to one of its atoms is too low, by up to about half where that atom is much the lighter. Reactants and products are each at their lowest found, and apart, from runs that aren't among those timed here. Atoms count as bonded within 1.22 times the sum of their covalent radii plus 0.1 Å, and hollows of different stacking aren't told apart.", "search": "The learned potential PET-MAD began 18 scans and 40 guesses with the bonds half made, and refined the lowest, which it also tried at 24 other places. Another learned potential climbed from 32 copies of the lowest tops. DFT tried 2 of the lowest paths, and a lower one may exist. Moves between sites and conformers are taken to be faster than the step. One calculator jumped between all these structures, which is the likely cause of any warning on its trajectory's energy.", "known_errors": ["Against 15 barriers of small molecules on Ru, Rh, Ir and NiAl, derived from measurements (three are those of functionals that match molecular beams, one of them RPBE), the mean absolute error was 0.41 eV (46% of the mean size) in rev-vdW-DF2, 0.50 (55%) in r²SCAN+rVV10, 0.35 (39%) in optB88-vdW and 0.16 (18%) in RPBE. On average rev-vdW-DF2 put the 7 from the gas 0.56 eV (77%) too low, the 5 splittings on the surface 0.29 eV (31%) too low and the 3 recombinations 0.28 eV (22%) too high. In rev-vdW-DF2, 29 differences between them of over 0.2 eV (0.87 on average) were 58% off, and 86% had the right sign. So rev-vdW-DF2 missed our pass mark (0.2 eV and 25%, with differences under 50% off and 85% right in sign). RPBE met it. Trends between faces are barely tested. No measured case had a halogen, a precursor or a large ligand, or was on Mo or a silicide.", "A random 162 steps were searched again on PET-MAD alone, about three times as hard and from another seed. In rev-vdW-DF2 its top was over 0.1 eV lower (about 14% of a typical barrier) in 24, and that much higher in 11. Only 10 of the lower ones were converged saddles that lead to the products, and those were at most 0.5 eV lower.", "As a test of the program alone, VASP made r²SCAN+rVV10 single points on the same structures for 1099 steps of smaller fragments without spin. Its barriers differed from our DFT code's by a mean 0.004 eV (0.6% of their mean size), and by at most 0.03."], "outcome": "The top is a saddle that was converged on DFT's forces, with a negative curvature along its mode. DFT relaxations from its two sides gave the structures before and after it. Those could stop at 0.05 eV/Å, so either may be a shelf and no true minimum.", "top_above_the_reactants_eV": {"rev-vdW-DF2": 0.53, "r²SCAN+rVV10": 0.44, "optB88-vdW": 0.62, "RPBE": 0.87, "range": "0.43 eV, 70% of their mean size (0.18 eV without RPBE)"}, "reaction_energy_eV": {"rev-vdW-DF2": -0.01, "r²SCAN+rVV10": -0.18, "optB88-vdW": 0.08, "RPBE": 0.37, "range": "0.55 eV, 344% of their mean size (0.26 eV without RPBE)", "signs": "differ"}, "rates": {"about": "By transition-state theory, at kT/h over the highest in free energy of the top and the two sides, with no tunnelling, diffusion or count of equivalent paths. Where two fragments meet, a constant is per site, and is to be multiplied by both coverages. The adsorbate's atoms vibrate harmonically on a rigid slab, with imaginary modes and those under 50 cm⁻¹ raised to that, which understates the entropy of what is loosely bound.", "°C": [200, 300, 400], "forward": {"rev-vdW-DF2_zero_point_change_to_the_top_eV": -0.16, "rev-vdW-DF2_prefactor_over_the_top_at_300_°C_per_s": "5.3e+11", "log10_rate_constant_per_s": {"rev-vdW-DF2": [7.7, 8.4, 8.9], "r²SCAN+rVV10": [8.7, 9.3, 9.7], "optB88-vdW": [6.8, 7.7, 8.3], "RPBE": [4.1, 5.5, 6.4], "range": [4.6, 3.8, 3.3], "range_without_RPBE": [1.9, 1.6, 1.4]}}, "backward": {"rev-vdW-DF2_zero_point_change_to_the_top_eV": -0.01, "rev-vdW-DF2_prefactor_over_the_top_at_300_°C_per_s": "7.3e+12", "log10_rate_constant_per_s": {"rev-vdW-DF2": [7.2, 8.2, 8.9], "r²SCAN+rVV10": [6.4, 7.6, 8.4], "optB88-vdW": [7.2, 8.3, 9.0], "RPBE": [7.6, 8.5, 9.2], "range": [1.2, 0.9, 0.8], "range_without_RPBE": [0.8, 0.7, 0.6]}}}, "in_rev-vdW-DF2": {"apart": {"CH2CHCHC*": "C to 2 Al and 2 Ni; C to 1 Ni", "CHCHCHC*": "C to 2 Al and 2 Ni; C to 1 Al; C to 1 Al and 1 Ni", "H*": "H to 1 Al and 2 Ni"}, "along_the_path": {"before": {"eV_against_the_top_on_the_structures_mesh": -0.46, "parting_C6–H8_Å": 1.13, "bonded": "C to 2 Al and 2 Ni; C to 1 Al; C to 1 Al and 1 Ni"}, "top": {"eV_against_the_top_on_the_structures_mesh": 0.0, "parting_C6–H8_Å": 1.63, "bonded": "C to 2 Al and 2 Ni; C to 1 Al and 1 Ni; H to 1 Ni"}, "after": {"eV_against_the_top_on_the_structures_mesh": -0.2, "parting_C6–H8_Å": 2.25, "bonded": "C to 2 Al and 2 Ni; C to 1 Al; C to 1 Al and 1 Ni; H to 1 Al and 2 Ni"}}, "at_the_top": {"bonds_to_the_slab_Å": {"C1–Ni(s)": [1.96, 1.98], "C1–Al(s)": [2.11, 2.16], "C6–Ni(s)": [2.06], "C6–Al(s)": [2.11], "H8–Ni(s)": [1.57]}, "own_bonds_Å": {"C1–C2": 1.45, "C2–H3": 1.1, "C2–C4": 1.39, "C4–H5": 1.09, "C4–C6": 1.42, "C6–H7": 1.1}, "bader_charge_e": -2.13, "bader_charges_e": {"C1": -1.26, "C2": -0.1, "H3": 0.04, "C4": -0.02, "H5": 0.04, "C6": -0.65, "H7": 0.04, "H8": -0.21}, "work_function_eV": {"clean": 4.89, "with_it": 4.38}, "d_band_centre_of_the_bonded_atoms_when_clean_eV": -1.53, "largest_move_of_a_slab_atom_Å": 0.49, "wavenumbers_cm-1": "805i 115 186 259 310 349 415 450 500 568 733 782 853 891 1022 1079 1121 1205 1351 1419 1551 2977 3025 3051", "structure_Å": "C1 0.00 0.00 0.86; C2 0.44 -0.43 2.17; H3 1.06 0.23 2.79; C4 0.04 -1.67 2.64; H5 0.25 -1.97 3.67; C6 -0.68 -2.55 1.78; H7 -1.24 -3.35 2.29; H8 -2.10 -2.05 1.17; Al(s) -1.59 1.14 0.08; Al(s) 1.64 -1.11 -0.01; Ni(s) -1.13 -1.44 0.10; Ni(s) 0.96 1.42 -0.09; Al(s) 0.09 -3.61 0.11"}}, "run_times": ["a search for a fragment's poses with the learned potential PET-MAD (72 atoms): 343 s on 16 vCPUs (AMD EPYC).", "a search for a step's saddles with the learned potential PET-MAD (72 atoms): 564 s on 16 vCPUs (AMD EPYC).", "rev-vdW-DF2 search for a saddle and its ends in our DFT code, with the learned potential PET-MAD choosing the steps (72 atoms): 264 s on 16 vCPUs (AMD EPYC).", "rev-vdW-DF2 relaxation of a slab in our DFT code (64 atoms): 23 s on 16 vCPUs (AMD EPYC).", "rev-vdW-DF2 single point on a slab in our DFT code, with a search for lower electronic states, 3 runs (64 to 72 atoms): 11 to 178 s each on 16 vCPUs (AMD EPYC).", "r²SCAN+rVV10 single point on a slab in our DFT code, with a search for lower electronic states, 2 runs (64 to 72 atoms): 71 to 107 s each on 16 vCPUs (AMD EPYC).", "optB88-vdW single point on a slab in our DFT code, with a search for lower electronic states, 2 runs (64 to 72 atoms): 18 to 24 s each on 16 vCPUs (AMD EPYC).", "RPBE single point on a slab in our DFT code, with a search for lower electronic states, 2 runs (64 to 72 atoms): 17 to 25 s each on 16 vCPUs (AMD EPYC).", "searches for saddles and their ends with a learned potential, and not DFT (72 atoms): 22 s on one shared H100.", "rev-vdW-DF2 force constants of an adsorbate by finite differences in our DFT code, 2 runs (72 atoms): 212 to 228 s each on 16 vCPUs (AMD EPYC)."]}